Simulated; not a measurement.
{"title": "A matched pair for the selective deposition of Mo: MoO₂Cl₂, with triazole as the inhibitor, on TiN(100) and on Al₂O₃", "precursor": "MoO₂Cl₂ [dichlorodioxomolybdenum]", "inhibitor": "triazole [1,2,4-triazole]", "co-reactant": "H₂ [hydrogen]", "series": ["Selective deposition: MoO₂Cl₂ [dichlorodioxomolybdenum], after each inhibitor, on two surfaces. The first is bare TiN(100), and the second is amorphous Al₂O₃ with 7.2 OH per nm²"], "method": "Plane-wave PAW DFT, on periodic slabs. Learned potentials quenched any glass and proposed the poses and paths, and r²SCAN+rVV10 refined the lowest, so it gives the structures, bond lengths and charges. The other functionals' energies are single points on those structures, with hybrids only where the slab has a gap. A lower pose or path may exist, and only a few sorts of first reaction were searched. On a layer those were up to three sorts at what is left of the surface, and one attack on the inhibitor.", "known_errors": "Such calculations failed our test of whether they predict a measured selectivity. A kinetic rule, which we fixed beforehand, turned their energies into a call of growth on one surface, on the other, or with no selectivity. It was right for 22 of 50 published cases (44%), where always saying “no selectivity” is right for 25. Of the 25 selective cases it got 6 and had 3 backwards, and it called 9 of the other 25 selective. Where all the functionals agreed it was right for 19 of 38. On 24 further cases it got 11, as does that same guess. This tests the slabs, the energies and that rule together, and says nothing of any one energy's accuracy. The simpler comparisons of rates that are given here weren't tested themselves, and neither they nor the methods' agreement should be read as a forecast of whether or where a film grows. Each surface is one small, ideal patch, which is taken to stay as it is. A rate is that of the most reactive site that was found, however scarce, so a face with few such sites can seem as reactive as one with many. Steps, grain boundaries, dirt, later reactions, the precursor's decomposition in the gas and the growth of nuclei are left out, so a ratio of first steps' rates isn't a film's selectivity. This method's transition states missed our check against measurements: r²SCAN+rVV10 put 18 of 19, mostly of small molecules on silicon and metals, lower against the gas than experiments do, and was off by 0.38 eV on average (76% of their mean size, or 3.7 decades in a rate at 250 °C), and rev-vdW-DF2 by 0.30 eV (59%). A second check judged r²SCAN+rVV10's mean errors by pass marks that we fixed beforehand. Its measurements are mostly of small molecules, and its desorptions mostly of weakly bound ones, near 200 K. The 55 free-energy barriers to desorption from metals were 22% off, mostly too high, which passes, but is no better than guessing one value for all (rev-vdW-DF2 was 30% off, mostly too low, and misses). Without Au and Ag r²SCAN+rVV10's error is 32%, which would miss. The 31 on bare oxides and graphite were 18% off, which passes (rev-vdW-DF2 was 29% off, and misses). The 20 prefactors of desorption were 1.5 decades off, mostly too high, which only just passes, but is no better than guessing one value for all. The 16 free-energy barriers to a first reaction on metals were 26% off, mostly too low, which misses (rev-vdW-DF2 was 26% off, mostly too low, and misses). The 14 free-energy barriers to a layer's decomposition on metals were 51% off, mostly too high, which misses, and is no better than guessing one value for all (rev-vdW-DF2 was 50% off, and misses). The worst was four times too high, in a perfect layer that left its fragments no free site, and 3 more layers gave no value. The 10 chances that a precursor reacts at a collision were 4.2 decades off, too high in 8, which misses, and is no better than guessing one value for all (rev-vdW-DF2 was 4.0 decades off, too high in 8, and misses). About half of those references are our estimates from the dose that saturates a face, whereas the calculation is for its best site. The 12 chances that H₂ or CH₄ reacts at a collision with a metal were 1.6 decades off, too high in 12, which passes (rev-vdW-DF2 was 1.0 decades off, too high in 10, and passes). The 43 full layers' densities were 27% off, which misses. On metals the outcome was right for 42 of 43 molecules that react on heating, and 18 of 27 that leave whole, which misses. Another 5 of its slowest cases hadn't ended. No rate was checked for a precursor of Mo, Ru or Hf, on a native oxide, or for any precursor on a layer. The Al₂O₃ slab isn't in its lowest form. The values here count from the slab as it was prepared, unless they say otherwise.", "definitions": "Energies are electronic ones, in eV, with no zero-point term. A binding energy, a top and a reaction energy count from the surface and the molecule apart, and are negative where they lie lower. A reaction's top is its highest saddle, or what stands in for one, and its products may lie higher still. Its barrier is that top above the whole molecule's bound state, as it's given. No barrier was searched between that state and the gas or a path's start, so the desorption barrier is taken as the binding's size. A reaction's values are those of the site where its path was followed, and its product may lie lower at another. A table of the fastest reaction's rates takes each method's own fastest at each temperature. But on a layer each reaction's way in from the gas was followed too, and gives the top where it's the harder step. A layer's loss counts from the intact layer, with any co-reactant apart. It's that of one of the better-held molecules, so a weaker one may go sooner, and the last ones later. A method that has no value for it is given r²SCAN+rVV10's in the fates. Those and the uptakes are a freshly dosed layer's, before any co-reactant. A star marks what is bound to the surface, and ·H a molecule or ligand that has taken up a hydrogen.", "rates": {"about": "Rates are by transition-state theory, from each named method's energies on r²SCAN+rVV10's structures, with a value for each temperature. The spread is the range of the methods' logarithms. rev-vdW-DF2 and optB88-vdW are close kin, so their agreement shows little. Gases are ideal, with their translation, rigid rotation, symmetry number and spin. Calculated vibrations are r²SCAN+rVV10's harmonic ones, of the whole molecule and of the surface's light atoms that it engages. A small imaginary one counts as real, and any under 50 cm⁻¹ is raised to that. Vibrations from the clean face are r²SCAN+rVV10's harmonic ones for the same sort of state without the inhibitor, so they leave out any entropy that crowding takes. Estimated vibrations come from a rule of ours, which turns a gas's rigid motions into soft vibrations and is fitted to calculated ones, so their prefactors are only typical ones. On 919 calculated states, most of them outside that fit, it misses the free energy's thermal part by 12% on average (about 13-fold in a rate at 280 °C), and by far more with bulky ligands, so it's shifted to match a like calculated state where there is one. Every site is taken to cover 0.2 nm², to match the calculated one, to ignore its neighbours and to trap each molecule that strikes it while it's empty. Desorption follows from that by detailed balance. “At once” marks a constant over kT/h, about 10¹³ s⁻¹, where this theory fails and no spread is given. A reaction's rate is how fast an unreacted site is converted for good, if that were its only reaction. A product can fall back until its by-product leaves, or until a further step uses it up, which is assumed to take a second. Only the time that a site spends unreacted is counted, so a rate can exceed that step's. A layer's group that leaves as a molecule counts as lost only once it's in the gas. An H atom that splits off an arriving molecule on a metal is assumed not to return. The rate includes the wait for a molecule, so it can't exceed the collisions, and methods that all reach that limit may still differ on the barrier. Tunnelling, other conformers and a weakly bound molecule's free gliding are left out, so the spread isn't the whole error. These are single steps on an ideal face, and not rates of growth.", "celsius": [250, 400, 550], "pressures_Pa": {"precursor": 10, "inhibitor": 100, "co-reactant": 100}}, "surfaces": {"TiN(100)": {"is": "bare TiN(100)", "work_function_eV": {"r²SCAN+rVV10": 2.79}}, "Al₂O₃": {"is": "amorphous Al₂O₃ with 7.2 OH per nm²", "note": "This is one patch of 1.1 nm² of one glass, whose sites differ from each other and from other patches'.", "slab's_band_edges_from_the_vacuum_eV": {"r²SCAN+rVV10": {"highest_filled": -6.72, "lowest_empty": -2.14}, "HSE06-D3(BJ)": {"highest_filled": -7.6, "lowest_empty": -1.92}}}}, "precursor_on_the_clean_surfaces": {"TiN(100)": {"cell": "1.16 nm², 104 atoms before the gas, 3×3 k-points and 540 eV", "whole_molecule": {"held_by": "2 bonds between its O and the face's Ti, 1 bond between its Mo and the face's N and 2 bonds between its Cl and the face's Ti", "shortest_distances_Å": {"its O to the face's Ti": 1.91, "its Mo to the face's N": 2.03, "its Cl to the face's Ti": 2.45}, "its_most_stretched_bond": "Mo–Cl, by 13%", "bader_charge_of_the_bound_molecule_e": -1.6, "binding_energy_eV": {"r²SCAN+rVV10": -4.87, "rev-vdW-DF2": -4.16, "optB88-vdW": -4.36, "spread": "0.71 eV (15%)"}, "vibrations": "calculated", "desorption": {"log10_prefactor_per_second_at_400_C": 18.5, "log10_rate_constant_per_second": {"r²SCAN+rVV10": [-27.1, -16.9, -10.5], "rev-vdW-DF2": [-20.3, -11.6, -6.1], "optB88-vdW": [-22.2, -13.1, -7.4], "spread": [6.8, 5.3, 4.4]}}}, "fastest_reaction_by_r²SCAN+rVV10_at_400_C": {"equation": "MoO₂Cl₂ → MoO₂Cl* + Cl*", "doubts": ["Some of these results are doubtful; see the notes after them."], "sort": "scission of its Mo–Cl bond", "lengths_at_its_top_Å": {"Mo–Cl, parting": 4.0}, "bader_charge_of_the_gas's_atoms_at_its_end_e": -1.69, "reaction_energy_eV": {"r²SCAN+rVV10": -4.26, "rev-vdW-DF2": -3.53, "optB88-vdW": -3.77, "spread": "0.73 eV (17%)"}, "vibrations": "calculated", "log10_prefactor_per_second_at_400_C": 12.6, "notes_on_the_results": {"doubts": ["By r²SCAN+rVV10 at 400 °C its product mostly falls back, so its rate rests on the assumed further step, and would be higher if that is quicker."]}}}, "Al₂O₃": "It isn't given here."}, "inhibitor_on_the_clean_surfaces": {"TiN(100)": {"cell": "1.16 nm², 104 atoms before the gas, 3×3 k-points and 510 eV", "whole_molecule": {"held_by": "1 bond between its N and the face's Ti and 1 hydrogen bond between its H and the face's N", "shortest_distances_Å": {"its N to the face's Ti": 2.24, "its H to the face's N": 2.14}, "bader_charge_of_the_bound_molecule_e": -0.03, "binding_energy_eV": {"r²SCAN+rVV10": -1.15, "rev-vdW-DF2": -1.03, "optB88-vdW": -1.11, "spread": "0.12 eV (10%)"}, "vibrations": "calculated", "desorption": {"log10_prefactor_per_second_at_400_C": 16.6, "log10_rate_constant_per_second": {"r²SCAN+rVV10": [6.8, 9.0, 10.4], "rev-vdW-DF2": [7.9, 9.9, 11.1], "optB88-vdW": [7.2, 9.3, 10.6], "spread": [1.1, 0.9, 0.7]}}}, "fastest_reaction_by_r²SCAN+rVV10_at_400_C": {"equation": "triazole → C₂H₂N₃* + H*, by N–H scission, with the H going to the face's N", "doubts": ["Some of these results are doubtful; see the notes after them."], "sort": "scission of its N–H bond at the face's N", "lengths_at_its_top_Å": {"N–H, parting": 1.29, "H–N, forming": 1.3}, "bader_charge_of_the_gas's_atoms_at_its_end_e": -0.37, "reaction_energy_eV": {"r²SCAN+rVV10": -1.38, "rev-vdW-DF2": -1.15, "optB88-vdW": -1.25, "spread": "0.23 eV (17%)"}, "vibrations": "calculated", "log10_prefactor_per_second_at_400_C": 12.9, "notes_on_the_results": {"doubts": ["By r²SCAN+rVV10 at 400 °C its H could return within a second, so its rate holds only if that H is carried off.", "Its reaction energy is that of a lower form of the product, to which no way was calculated."]}}, "other_reactions": [{"equation": "triazole → C₂H₂N₃* + H*, by N–H scission, on the face's metal atoms", "r²SCAN+rVV10": {"reaction_energy_eV": -1.84}}, {"equation": "triazole → C₂H₃N₃*, with its ring open", "r²SCAN+rVV10": {"reaction_energy_eV": -2.09}}]}, "Al₂O₃": {"doubts": ["Some of these results are doubtful; see the notes after them."], "whole_molecule": {"held_by": "1 bond between its N and the face's Al and 1 hydrogen bond between its H and the face's O", "shortest_distances_Å": {"its N to the face's Al": 2.02, "its H to the face's O": 1.79}, "its_most_stretched_bond": "N–H, by 4%", "bader_charge_of_the_bound_molecule_e": -0.02, "binding_energy_eV": {"r²SCAN+rVV10": -1.59, "rev-vdW-DF2": -1.46, "optB88-vdW": -1.56, "HSE06-D3(BJ)": -1.58, "ωB97M-V": -1.58, "spread": "0.13 eV (8%)"}, "vibrations": "calculated", "desorption": {"log10_prefactor_per_second_at_400_C": 17.7, "log10_rate_constant_per_second": {"r²SCAN+rVV10": [3.7, 6.8, 8.8], "rev-vdW-DF2": [5.0, 7.8, 9.6], "optB88-vdW": [4.0, 7.0, 9.0], "HSE06-D3(BJ)": [3.8, 6.9, 8.9], "ωB97M-V": [3.8, 6.9, 8.9], "spread": [1.3, 1.0, 0.8]}}}, "fastest_reaction_by_r²SCAN+rVV10_at_400_C": {"equation": "OH* + triazole → C₂H₂N₃* + H₂O", "sort": "condensation of its N–H with the face's O–H group", "lengths_at_its_top_Å": {"N–H, parting": 1.79, "H–O, forming": 1.0, "Al–N, forming": 2.73}, "desorption_barrier_of_the_by_product_eV": {"r²SCAN+rVV10": 0.72, "rev-vdW-DF2": 0.67, "optB88-vdW": 0.71, "HSE06-D3(BJ)": 0.57, "ωB97M-V": 0.68, "spread": "0.15 eV (21%)"}, "vibrations": "calculated", "log10_prefactor_per_second_at_400_C": 12.1, "notes_on_the_results": {"doubts": ["A path with a saddle 0.20 eV lower was passed over, for its poorer product or its other stages."]}}, "other_reactions": [{"equation": "triazole → C₂H₂N₃* + H*, by N–H scission", "r²SCAN+rVV10": {"reaction_energy_eV": -1.04}, "notes_on_the_results": {"doubts": ["At 400 °C its product mostly falls back."]}}], "notes_on_the_results": {"doubts": ["One of the face's protons moved to, or well towards, another atom under the bound molecule. The binding includes that, and no barrier to it was searched for."]}}}, "inhibitor_layers": {"TiN(100)": {"form": "a layer of C₂H₂N₃ from triazole, held by N–Ti bonds (triazole → C₂H₂N₃* + ½ H₂)", "molecules_in_the_cell": 10, "molecules_per_nm2": 5.6, "height_Å": 4.1, "bonds_to_the_face": {"N–Ti": {"for_each_molecule": 2.0, "mean_Å": 2.17}}, "share_of_the_face_hidden_from_above": 0.94, "widest_opening_from_above_Å": 1.1, "widest_opening_with_one_missing_Å": 1.8, "energy_of_adding_the_first_eV": {"r²SCAN+rVV10": -2.02, "rev-vdW-DF2": -1.78, "optB88-vdW": -1.92, "spread": "0.24 eV (12%)"}, "loss_by_H₂": {"equation": "C₂H₂N₃* + H₂ → triazole + H*", "doubts": ["Some of these results are doubtful; see the notes after them."], "note": "In r²SCAN+rVV10 its top is crossed far faster than this, and the rate is set by the escape of what leaves.", "reaction_energy_with_the_by_product_adsorbed_eV": {"r²SCAN+rVV10": 0.7, "rev-vdW-DF2": 0.77, "optB88-vdW": 0.8, "spread": "0.10 eV (14%)"}, "reaction_energy_with_the_by_product_in_the_gas_eV": {"r²SCAN+rVV10": 2.0, "rev-vdW-DF2": 1.84, "optB88-vdW": 2.01, "spread": "0.17 eV (8%)"}, "vibrations": "calculated", "log10_rate_per_molecule_per_second": {"r²SCAN+rVV10": [-10.7, -6.4, -3.7], "rev-vdW-DF2": [-9.1, -5.3, -3.1], "optB88-vdW": [-10.8, -6.5, -3.8], "spread": [1.7, 1.2, 0.7]}, "notes_on_the_results": {"doubts": ["The layer is crowded, in that its weakest molecule gains 0.5 eV less than a lone one in r²SCAN+rVV10. Any one molecule's loss can relieve that, so a fast loss may only thin the layer."]}}}, "Al₂O₃": {"form": "a layer of C₂H₂N₃ from triazole, held by N–Al bonds, in place of some of the face's OH (triazole + OH* → C₂H₂N₃* + H₂O)", "doubts": ["Some of these results are doubtful; see the notes after them."], "molecules_in_the_cell": 3, "molecules_per_nm2": 2.7, "height_Å": 2.0, "bonds_to_the_face": {"N–Al": {"for_each_molecule": 1.3, "mean_Å": 1.97}}, "hydrogen_bonds": {"its N–H to the face's O": {"for_each_molecule": 0.3, "mean_Å": 1.56}, "the face's O–H to its N": {"for_each_molecule": 0.3, "mean_Å": 1.71}}, "share_of_the_face_hidden_from_above": 0.54, "widest_opening_from_above_Å": 5.4, "widest_opening_with_one_missing_Å": 6.7, "face's_protons_left_in_the_cell": {"O–H": 4}, "energy_of_adding_the_first_eV": {"r²SCAN+rVV10": -0.58, "rev-vdW-DF2": -0.54, "optB88-vdW": -0.6, "HSE06-D3(BJ)": -0.68, "ωB97M-V": -0.63, "spread": "0.14 eV (24%)"}, "loss_by_heat": {"equation": "triazole* → triazole", "doubts": ["Some of these results are doubtful; see the notes after them."], "note": "In r²SCAN+rVV10 its top is crossed far faster than this, and the rate is set by the escape of what leaves.", "reaction_energy_with_the_by_product_adsorbed_eV": {"r²SCAN+rVV10": 0.49, "rev-vdW-DF2": 0.66, "optB88-vdW": 0.64, "HSE06-D3(BJ)": 0.46, "ωB97M-V": 0.51, "spread": "0.20 eV (41%)"}, "reaction_energy_with_the_by_product_in_the_gas_eV": {"r²SCAN+rVV10": 1.79, "rev-vdW-DF2": 1.79, "optB88-vdW": 1.95, "HSE06-D3(BJ)": 1.77, "ωB97M-V": 1.85, "spread": "0.18 eV (10%)"}, "vibrations": "calculated", "log10_rate_per_molecule_per_second": {"r²SCAN+rVV10": [1.5, 5.1, 7.4], "rev-vdW-DF2": [1.5, 5.1, 7.3], "optB88-vdW": [0.0, 3.9, 6.4], "HSE06-D3(BJ)": [1.7, 5.3, 7.5], "ωB97M-V": [0.9, 4.7, 7.0], "spread": [1.7, 1.4, 1.1]}, "notes_on_the_results": {"doubts": ["Its saddle is very loose, or another motion's."]}}, "loss_by_H₂": {"equation": "C₂H₂N₃* + H₂ → triazole + H*", "reaction_energy_with_the_by_product_in_the_gas_eV": {"r²SCAN+rVV10": 2.83, "rev-vdW-DF2": 2.54, "optB88-vdW": 2.73, "HSE06-D3(BJ)": 2.77, "ωB97M-V": 2.83, "spread": "0.29 eV (10%)"}, "vibrations": "calculated", "log10_rate_per_molecule_per_second": {"r²SCAN+rVV10": [-22.0, -16.2, -12.6], "rev-vdW-DF2": [-21.1, -15.6, -12.1], "optB88-vdW": [-21.8, -16.1, -12.5], "HSE06-D3(BJ)": [-22.1, -16.3, -12.7], "ωB97M-V": [-23.5, -17.4, -13.5], "spread": [2.4, 1.8, 1.4]}}, "notes_on_the_results": {"doubts": ["The layer that we call full hides 54% of the face, not counting the face's own groups, and has an opening 5.4 Å wide. Molecules in another form might fill that.", "A proton moved as the first molecule relaxed, so that its energy is that of C₂H₃N₃, and not quite its equation's.", "Its first molecule's energy is -0.58 eV in r²SCAN+rVV10, where the separate calculation of its reactions on the clean face gave +0.06, at another site or in another pose or cell."]}}}, "precursor_on_a_full_layer": {"TiN(100)": {"cell": "1.78 nm², with 230 atoms in the slab and its layer, 2×2 k-points and a cutoff of 540 eV", "whole_molecule": {"held_by": "bonding of its Mo to an inhibitor's N", "shortest_distances_Å": {"its Mo to an inhibitor's N": 2.31}, "bader_charge_of_the_bound_molecule_e": -0.11, "binding_energy_eV": {"r²SCAN+rVV10": -0.99, "rev-vdW-DF2": -0.84, "optB88-vdW": -1.0, "spread": "0.16 eV (16%)"}, "vibrations": "estimated", "desorption": {"log10_prefactor_per_second_at_400_C": 19.1, "log10_rate_constant_per_second": {"r²SCAN+rVV10": [10.3, 12.3, "at once"], "rev-vdW-DF2": [11.6, "at once", "at once"], "optB88-vdW": [10.2, 12.2, "at once"], "spread": [1.4, null, null]}}}, "fastest_reaction_by_r²SCAN+rVV10_at_400_C": {"equation": "MoO₂Cl₂ → MoO₂Cl* + Cl*", "doubts": ["Some of these results are doubtful; see the notes after them."], "sort": "scission of its Mo–Cl bond", "lengths_at_its_top_Å": {"Mo–Cl, parting": 3.43}, "reaction_energy_eV": {"r²SCAN+rVV10": -0.44, "rev-vdW-DF2": -0.26, "optB88-vdW": -0.42, "spread": "0.18 eV (41%)"}, "vibrations": "from the clean face and estimated", "log10_prefactor_per_second_at_400_C": 13.2, "notes_on_the_results": {"doubts": ["By r²SCAN+rVV10 at 400 °C its product mostly falls back, so its rate rests on the assumed further step, and would be higher if that is quicker."]}}}, "Al₂O₃": {"note": "These take the layer as given, though r²SCAN+rVV10 doesn't show it to stay at 250 or 400 or 550 °C.", "doubts": ["Some of these results are doubtful; see the notes after them."], "not_searched": ["The products of an attack at the inhibitor's own N–H didn't keep their bonds as DFT relaxed them."], "whole_molecule": {"held_by": "bonding of its O to the face's Al, bonding of its Mo to an inhibitor's N and hydrogen bonding of its Cl to the face's H", "shortest_distances_Å": {"its Cl to the face's H": 2.58, "its Mo to an inhibitor's N": 2.22, "its O to the face's Al": 2.01}, "height_of_its_Mo_above_the_undisturbed_layer's_highest_heavy_atom_Å": -0.2, "bader_charge_of_the_bound_molecule_e": -0.2, "binding_energy_eV": {"r²SCAN+rVV10": -1.37, "rev-vdW-DF2": -1.14, "optB88-vdW": -1.37, "HSE06-D3(BJ)": -1.39, "spread": "0.25 eV (18%)"}, "vibrations": "estimated", "desorption": {"log10_prefactor_per_second_at_400_C": 17.3, "log10_rate_constant_per_second": {"r²SCAN+rVV10": [5.5, 8.1, 9.8], "rev-vdW-DF2": [7.6, 9.8, 11.2], "optB88-vdW": [5.5, 8.2, 9.8], "HSE06-D3(BJ)": [5.3, 8.0, 9.6], "spread": [2.3, 1.8, 1.6]}}}, "notes_on_the_results": {"doubts": ["D3's coefficients for Mo switch near these structures, by a step of about 0.11 eV for each such atom, so HSE06-D3(BJ)'s values are less sure."]}}}, "precursor_on_a_layer_with_one_molecule_missing": {"TiN(100)": {"cell": "1.78 nm², with 223 atoms in the slab and its layer, 2×2 k-points and a cutoff of 540 eV", "whole_molecule": {"held_by": "bonding of its O to the face's Ti, bonding of its Mo to an inhibitor's N, bonding of its Cl to the face's Ti and bonding of its Mo to an inhibitor's C", "shortest_distances_Å": {"its Cl to the face's Ti": 2.45, "its Mo to an inhibitor's N": 2.17, "its O to the face's Ti": 1.87}, "height_of_its_Mo_above_the_undisturbed_layer's_highest_heavy_atom_Å": -0.4, "bader_charge_of_the_bound_molecule_e": -0.68, "binding_energy_eV": {"r²SCAN+rVV10": -2.0, "rev-vdW-DF2": -1.33, "optB88-vdW": -1.63, "spread": "0.67 eV (34%)"}, "vibrations": "estimated", "desorption": {"log10_prefactor_per_second_at_400_C": 19.1, "log10_rate_constant_per_second": {"r²SCAN+rVV10": [0.5, 4.7, 7.3], "rev-vdW-DF2": [6.9, 9.7, 11.4], "optB88-vdW": [4.0, 7.4, 9.5], "spread": [6.4, 5.0, 4.1]}}}, "fastest_reaction_by_r²SCAN+rVV10_at_400_C": {"equation": "[C₂H₂N₃]* + MoO₂Cl₂ → Cl* + [C₂H₂N₃]MoO₂Cl*, where the inhibitor's group is in square brackets", "sort": "an attack at the N that anchors the inhibitor, with a ligand going to the face's Ti", "lengths_at_its_top_Å": {"Mo–Cl, parting": 2.45, "Mo–N, forming": 2.67, "Cl–Ti, forming": 3.81}, "vibrations": "estimated", "log10_prefactor_per_second_at_400_C": 13.2}, "other_reactions": [{"equation": "MoO₂Cl₂ → MoO₂Cl* + Cl*", "notes_on_the_results": {"doubts": ["At 400 °C its product mostly falls back."]}}, {"equation": "MoO₂Cl₂ → its products* (Mo–Cl parted)", "doubts": ["Some of these results are doubtful; see the notes after them."], "notes_on_the_results": {"doubts": ["No barrier was found.", "At 400 °C its product mostly falls back.", "That nothing hinders its way from the gas is the learned potential's finding alone."]}}]}, "Al₂O₃": {"note": "These take the layer as given, though r²SCAN+rVV10 doesn't show it to stay at 250 or 400 or 550 °C.", "not_searched": ["The products of an attack at the inhibitor's own N–H didn't keep their bonds as DFT relaxed them."], "whole_molecule": {"held_by": "bonding of its Mo to the face's O, hydrogen bonding of its O to the face's H and hydrogen bonding of its Cl to the face's H", "shortest_distances_Å": {"its Cl to the face's H": 2.22, "its O to the face's H": 1.85}, "height_of_its_Mo_above_the_undisturbed_layer's_highest_heavy_atom_Å": -0.8, "bader_charge_of_the_bound_molecule_e": -0.16, "binding_energy_eV": {"r²SCAN+rVV10": -1.43, "rev-vdW-DF2": -1.25, "optB88-vdW": -1.46, "HSE06-D3(BJ)": -1.55, "ωB97M-V": -1.43, "spread": "0.30 eV (21%)"}, "vibrations": "estimated", "desorption": {"log10_prefactor_per_second_at_400_C": 17.0, "log10_rate_constant_per_second": {"r²SCAN+rVV10": [3.2, 6.3, 8.3], "rev-vdW-DF2": [5.0, 7.7, 9.4], "optB88-vdW": [2.9, 6.1, 8.1], "HSE06-D3(BJ)": [5.4, 7.5], "ωB97M-V": [3.3, 6.4, 8.3]}}}, "fastest_reaction_by_r²SCAN+rVV10_at_400_C": {"equation": "O–H* + MoO₂Cl₂ → O–MoO₂Cl* + HCl", "sort": "exchange of its Cl with the face's O–H", "lengths_at_its_top_Å": {"O–H, parting": 1.22, "H–Cl, forming": 1.55, "Mo–O, forming": 1.9}, "reaction_energy_with_the_by_product_in_the_gas_eV": {"r²SCAN+rVV10": -0.74, "rev-vdW-DF2": -0.62, "optB88-vdW": -0.78, "HSE06-D3(BJ)": -0.88, "ωB97M-V": -0.78, "spread": "0.26 eV (35%)"}, "vibrations": "calculated and estimated", "log10_prefactor_per_second_at_400_C": 13.2, "notes_on_the_results": {"doubts": ["In DFT its products didn't keep the equation's bonds while they lay together on the surface, so only their energy apart is given."]}}}}, "comparison": {"about": "These are calculated steps on ideal slabs, and no forecast of whether or where a film grows, even where the methods agree. A rule that we built on such steps called 22 of 50 published cases of selective deposition rightly (44%), where always saying “no selectivity” gets 25. What follows comes from the same states as the rates above. The precursor's uptake is how often an empty site gains it for at least a second. Where the bound molecule stays that long, every collision is assumed to count, less any that a calculated saddle before that state turns back. Otherwise it's the collisions times the chance of its likeliest reaction that leaves its central atom there. It has a range where a product can fall back or carry that atom off, or where the whole molecule, if it ignored its neighbours, would fill most sites but leaves within a second, as the further step that uses that state up takes a second or no time. Where r²SCAN+rVV10 has a by-product leave within that second, its calculated exit is the further step, and gives no range. By our own criterion the inhibitor stays where a lone molecule takes the layer's form within 100 s at 100 Pa, and then can't return to the gas within a second. A form that loses an H to a metal, or an acidic one to a bare metallic nitride's N or a metal's adsorbed O (whose hop to the metal is assumed), stays instead unless it's over 0.2 eV uphill in free energy, with that H adsorbed or gone as H₂ at 0.1 Pa, and always where we lack the H's energy. The layer is then taken to be complete, unless heat removes one of its molecules, or takes one over the top of a scission on a metal (other than a β hydrogen's), within a second, which may only thin it, and the precursor then has no rate. Nor has it where a form that wouldn't last crosses such a top, or loses one of two fragments other than H, sooner than it returns to the gas. Otherwise, where no form stays the surface is taken to be clean, though a few molecules may still break there, and where only another form does, whose layer wasn't calculated, the precursor has no rate. A layer is full by our own cut-off on what a further molecule gains, and a missing molecule's site is as it was before the inhibitor came. Further bonds, cross-links and reactions of a molecule's leftover ligands are left out, and only a few sorts of loss were searched. A form that has given off a by-product is assumed not to return, though on a hydroxylated oxide it might, by taking a neighbouring OH's proton.", "the_inhibitor's_fate": {"TiN(100)": {"note": "These leave out its decomposition, which has no calculated rate.", "r²SCAN+rVV10": ["stays unless it decomposes", "stays unless it decomposes", "stays unless it decomposes"], "rev-vdW-DF2": ["stays unless it decomposes", "stays unless it decomposes", "stays unless it decomposes"], "optB88-vdW": ["stays unless it decomposes", "stays unless it decomposes", "stays unless it decomposes"]}, "Al₂O₃": {"r²SCAN+rVV10": ["thins or decomposes", "thins or decomposes", "thins or decomposes"], "rev-vdW-DF2": ["thins or decomposes", "thins or decomposes", "thins or decomposes"], "HSE06-D3(BJ)": ["thins or decomposes", "thins or decomposes", "thins or decomposes"], "ωB97M-V": ["thins or decomposes", "thins or decomposes", "thins or decomposes"]}}, "at_400_C": {"the inhibitor": "By r²SCAN+rVV10, on TiN(100) the inhibitor stays unless it decomposes, and on Al₂O₃ it thins or decomposes. On TiN(100) the layer's form lasts only if the H that it loses is carried off. On TiN(100) no rate is given for the layer's loss by heat. On Al₂O₃ heat removes a better-held molecule of the layer in very roughly 10^-5 s (triazole* → triazole, +1.8 eV). What that leaves can differ from the calculated gap."}}, "run_times": {"about": "Measured hours of all the calculations that this pair draws on, most of which other records share. A card is a GPU.", "programs": ["dft", "dft", "PET-MAD-S 1.6.0", "dft-python", "simple-dftd3 1.7"], "r²SCAN+rVV10": {"core_hours": 1149.36}, "rev-vdW-DF2": {"core_hours": 150.86}, "optB88-vdW": {"core_hours": 188.91}, "HSE06-D3(BJ)": {"core_hours": 31.12, "card_hours": 0.04}, "ωB97M-V": {"core_hours": 77.62, "card_hours": 0.08}, "searches, and other runs": {"core_hours": 665.21, "card_hours": 0.28}}}